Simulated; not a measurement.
{"formula": "CaIn4Bi2", "space_group": "P2_1/c", "property": "electric field gradients and quadrupole couplings", "method": {"name": "r²SCAN+rVV10", "program": "dft", "known_error": "In our tests on 74 crystals, 83 quadrupole couplings of various elements lay typically 10% from the measured ones, and within 25% four times in five, though small ones can be far off."}, "notes": ["The gradients are for atoms at rest. Vzz is the tensor's principal value of largest size. A coupling is the size of eQVzz/h, for the isotope's tabulated quadrupole moment Q (Stone, IAEA, INDC(NDS)-0833, 2021, and for Bi arXiv:2503.19488). A site's number counts its element's sites in the structure's order. The gradients are calculated with harder PAW data than usual, which can change the gradients at elements other than Bi by about a tenth.", "Spin–orbit coupling is left out, which can move the gradients at and beside In and Bi. In our tests it moved some heavy elements' by next to nothing, and Bi's in Bi₂Se₃ by over half.", "At Ca, In1 and In2, a coarser mesh of k-points may change the gradient by up to a quarter, or by 0.04 × 10²¹ V/m² where it is small."], "caution": "Some of these results are doubtful; see the notes after them.", "values": {"sites": {"Ca": {"Vzz_1e21_V_per_m2": 1.72, "asymmetry": 0.95, "isotope": "43Ca", "quadrupole_coupling_size_MHz": 1.7, "highest_NQR_line_MHz": 0.328}, "In1": {"Vzz_1e21_V_per_m2": 11.0, "asymmetry": 0.66, "isotope": "115In", "quadrupole_coupling_size_MHz": 205, "highest_NQR_line_MHz": 33.0}, "In2": {"Vzz_1e21_V_per_m2": 15.9, "asymmetry": 0.7, "isotope": "115In", "quadrupole_coupling_size_MHz": 298, "highest_NQR_line_MHz": 47.6}, "Bi": {"Vzz_1e21_V_per_m2": -51.0, "asymmetry": 0.5, "Vzz_axis": "at 53° to its shortest bond (to In)", "isotope": "209Bi", "quadrupole_coupling_size_MHz": 520, "highest_NQR_line_MHz": 84.9}}}, "structure": {"cell": {"a": 6.653, "b": 11.43, "c": 7.043, "beta": 129.16}, "sites": [["Ca", "2a", 0, 0, 0], ["In", "4e", 0.0479, 0.226, 0.3643], ["In", "4e", 0.4931, 0.677, 0.5538], ["Bi", "4e", 0.3302, 0.523, 0.0778]], "relaxed_in": "r²SCAN+rVV10", "starting_structure": "a calculated one from the Alexandria database"}, "ground_state": {"method": "r²SCAN+rVV10", "program": "dft", "energy_above_hull_meV_per_atom": 114, "magnetic_order": "none"}, "notes_on_the_results": {"notes": ["By Löwdin's projections, Bi's p orbital along the axis of Vzz holds 1.26 electrons, and the two across it 1.00 each on average. These counts move charge from anions to cations, so they compare only between sites with like neighbours, and to about 0.03 electron. In our tests such counts followed large changes of a gradient, but not always those of about 10%.", "Where the asymmetry is near 1, Vzz's sign and axis say little.", "The remaining notes are on the crystal's structure and ground state.", "The crystal's relaxation moved far from the starting structure."]}, "run_times": {"this_property": ["r²SCAN+rVV10 single point with electric field gradients, 2 runs (14 atoms, 800 eV cutoff): 84 s (240 k-points) and 3.4 min (480 k-points) on 16 vCPUs (Intel Xeon).", "r²SCAN+rVV10 single point (14 atoms, 240 k-points): 46 s on 16 vCPUs (Intel Xeon).", "Together these used 89 vCPU-minutes."]}}